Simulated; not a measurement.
{"formula": "Ru3B", "space_group": "Cmcm", "property": "optical response and colour of a metal", "method": {"name": "r²SCAN", "program": "dft", "known_error": "In our tests on 21 metals, its reflectance near 633 nm missed the measured one by 4 percentage points in the median, but by 19 to 28 in copper, TiN and AuAl₂, and in an earlier test by 38 in VN."}, "notes": ["The spectrum is that of independent particles, without local fields or spin–orbit coupling. The free electrons' damping isn't calculated, but taken as 0.1 eV. The transitions between bands are smeared by 0.1 eV, and their lifetimes, which would smooth peaks and dips, are left out.", "A reflectance is a flat surface's at normal incidence, and the colour is that of its mirror reflection in daylight. They and ε are means over polarisations. The film is free-standing and has that mean ε, and the sunlight is AM1.5G. The sphere is far smaller than the wavelength, and a value for a range is a mean over photon energy.", "The lowest plasmon is taken as the first energy at which ε₁ rises through zero with an ε₂ under 2, or under 5 if that zero is sharp."], "values": {"unscreened_plasma_energy_of_free_electrons_eV": 5.11, "least_unscreened_plasma_energy_over_polarisations_eV": 3.85, "polarisation_of_plasmon_and_onset": "along a", "lowest_plasmon_eV": null, "interband_onset_eV": null, "reflectance_percent": {"450 nm": 64, "550 nm": 65, "633 nm": 68, "650 nm": 69}, "permittivity_at_633_nm": {"ε1": -12, "ε2": 34}, "interband_ε2": {"0.5 eV": 116, "0.75 eV": 93, "1 eV": 72, "1.25 eV": 67, "1.5 eV": 48, "2 eV": 32, "3 eV": 23, "5 eV": 9.7}, "plasmonic_quality_−ε1/ε2_at_633_nm": 0.35, "colour_CIELAB": {"L*": 85, "a*": 2, "b*": 1, "C*": 2}, "sunlight_absorbed_by_an_opaque_piece_percent": 30, "daylight_through_a_10_nm_film_percent": 13, "width_of_hyperbolic_range_eV": 0.0, "absorption_of_a_small_sphere_in_water_um2_per_um3": {"400 to 700 nm": 9.0, "700 to 1350 nm": 2.5}, "mean_interband_ε2_from_800_to_2500_nm": 77}, "structure": {"cell": {"a": 2.798, "b": 9.012, "c": 7.385}, "sites": [["Ru", "4c", 0, 0.0816, 0.25], ["Ru", "8f", 0, 0.3676, 0.067], ["B", "4c", 0, 0.7645, 0.25]], "relaxed_in": "r²SCAN", "starting_structure": "a guess, made by putting other elements into another crystal's structure, and relaxing or resizing it with learned potentials"}, "ground_state": {"method": "r²SCAN", "program": "dft", "energy_above_hull_meV_per_atom": 58, "magnetic_order": "none"}, "notes_on_the_results": {"notes": ["The free electrons' plasma energy is 5.11 eV (6.7 along a, 3.9 along b and 4.3 along c). The plasmon is given for light polarised along a, where the crystal conducts best. That polarisation's ε₁ first rises through zero at 8.95 eV, but with an ε₂ of 3.3 that is too damped to count as a plasmon. With such a loss a zero counts only if its width is under a fifth of its energy, and this one's width is 2.90 eV. That polarisation has no plasmon up to 24 eV.", "For light polarised along a, the ε₂ of the transitions between bands is already over 1 at 0.3 eV, the lowest energy that is looked at, so no onset is given.", "At 633 nm, depending on the polarisation, it reflects 67% along a, 71% along b and 66% along c, a contrast of 5 points.", "The absorption of a small sphere of it in water has no strong, clear peak between 0.5 and 5 eV, but rises to 53 μm² per μm³ by 5 eV. The sphere's plasmon needs ε₁ near −3.5 and a small ε₂.", "From 0.70 eV to 1.13 eV, ε₁ is negative for one polarisation and positive for another. But to count as hyperbolic it has to be larger in size than ε₂ in both, and no such range is 0.05 eV wide. Within that stretch it comes nearest at 0.88 eV, where ε is −45 + 80i along a, 18 + 84i along b and −32 + 80i along c."]}, "run_times": {"this_property": ["r²SCAN single point with independent-particle optics (8 atoms, 648 k-points, 61 empty bands): 22 min on 4 vCPUs (AMD EPYC)."]}}